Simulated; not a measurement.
{"formula": "BaNiIrO6", "space_group": "P312", "property": "phonon spectrum", "method": {"name": "harmonic phonons by finite displacements in r²SCAN+U", "program": "The DFT code for the forces and phonopy 4.13 for the interpolation, with our own scripts for the force constants and sums", "known_error": "In our tests of r²SCAN on magnetic insulators, mostly with a U, the highest optical frequency at Γ, without any longitudinal shift, was typically 1% from the measured one and at worst 35% (17 crystals), and the entropy, which lacks the spins' part, up to 22% too low (4)."}, "notes": ["The force constants are from frozen waves at 6 distinct wavevectors, on a superlattice that is at least 10 Å across.", "In its magnetic state the force constants repeat in a cell 2 times the primitive one, in which modes are counted.", "The LO–TO splitting is from Born charges and ε∞ found by perturbation theory with PBEsol+U, on the crystal as relaxed in PBEsol+U, with a U of 2.5 eV on Ir and 6.2 eV on Ni, so the longitudinal modes and the highest frequency are less sure than the rest.", "The modes are counted in a larger cell than the crystal's primitive one, and each wave holds several of the crystal's own. So Γ, the zone's boundary and a wave that doubles the cell are here the larger cell's, and no frequency counts as the crystal's value at one of those.", "The sums over the modes are given whether or not the crystal survives to each temperature, and leave out anharmonicity, thermal expansion and the spins' part.", "An instability between the calculated wavevectors could be missed, as could a weak one to a uniform strain.", "The Debye temperature is that of a Debye spectrum with the same mean frequency, and can lie far from the usual one, which rests on the sound waves.", "The dispersion's lines are in the reciprocal axes of the conventional cell, and run from Γ up to the wave that doubles the cell in which modes are counted, so each point also has the modes that are folded onto it. A point with * is interpolated, which is least sure for the lowest branches, and can make a real mode imaginary. At ζ = 0 the longitudinal modes have their shift for that direction. The moments make some equivalent directions unlike. Each line is only one of those, and its indices don't say which.", "Wavevectors q are in the reciprocal axes of the conventional cell.", "The values leave out spin–orbit coupling.", "The remaining notes are on the crystal's structure and ground state.", "The magnetic orders were compared without spin–orbit coupling, which is strong on Ir, and can change which is lowest.", "r²SCAN+U can choose the wrong magnetic order, or give one to a crystal that really has none."], "caution": "The crystal's structure or ground state is in some doubt; see the notes after the results.", "structure": {"cell": {"a": 5.035, "c": 5.815}, "sites": [["Ba", "1a", 0, 0, 0], ["Ni", "1d", "1/3", "2/3", 0.5], ["Ir", "1f", "2/3", "1/3", 0.5], ["O", "6l", 0.3713, -0.0082, 0.6799]], "relaxed_in": "r²SCAN+U (U = 2.4 eV on Ni)", "starting_structure": "a calculated one from the Alexandria database"}, "values": {"has_imaginary_modes": false, "highest_frequency_cm-1": 717, "dispersion_in_the_larger_cell_cm-1": {"(ζ, 0, 0)": {"ζ = 0": [0, 0, 0, 43, 68, 78, 87, 94, 103, 111, 117, 141, 175, 186, 222, 230, 232, 234, 260, 265, 269, 289, 302, 305, 316, 317, 345, 345, 350, 363, 502, 514, 516, 518, 519, 529, 534, 538, 561, 568, 572, 579, 585, 585, 588, 588, 614, 615, 635, 650, 652, 654, 700, 717], "ζ = 1/4*": [24, 59, 65, 75, 81, 83, 87, 103, 110, 113, 118, 143, 165, 173, 210, 228, 231, 232, 253, 257, 277, 286, 291, 311, 314, 325, 345, 347, 351, 358, 504, 506, 517, 518, 523, 528, 535, 538, 559, 567, 574, 579, 581, 587, 592, 599, 611, 616, 635, 652, 656, 662, 699, 709], "ζ = 1/2": [43, 52, 58, 68, 78, 89, 99, 103, 111, 111, 139, 141, 173, 176, 222, 226, 229, 232, 259, 261, 265, 268, 291, 296, 314, 316, 350, 350, 357, 361, 501, 502, 518, 520, 526, 529, 538, 539, 563, 565, 575, 578, 579, 586, 589, 607, 607, 615, 635, 653, 654, 676, 696, 697]}, "(ζ, ζ, 0)": {"ζ = 0": [0, 0, 0, 43, 68, 78, 87, 94, 103, 111, 117, 141, 175, 186, 222, 230, 232, 234, 260, 265, 269, 289, 302, 305, 316, 317, 345, 345, 350, 363, 502, 513, 517, 517, 519, 529, 534, 538, 561, 567, 574, 579, 585, 585, 588, 588, 614, 615, 635, 650, 652, 654, 700, 717], "ζ = 1/3*": [60, 67, 68, 72, 77, 88, 96, 102, 111, 117, 134, 143, 172, 177, 204, 216, 220, 235, 257, 263, 281, 284, 291, 303, 321, 331, 340, 346, 354, 355, 502, 505, 518, 522, 524, 525, 533, 537, 557, 562, 577, 579, 581, 586, 590, 593, 608, 623, 643, 653, 658, 664, 694, 701], "ζ = 1/2": [43, 52, 58, 68, 78, 89, 99, 103, 111, 111, 139, 141, 173, 176, 222, 226, 229, 232, 259, 261, 265, 268, 291, 296, 314, 316, 350, 350, 357, 361, 501, 502, 518, 520, 526, 529, 538, 539, 563, 565, 575, 578, 579, 586, 589, 607, 607, 615, 635, 653, 654, 676, 696, 697]}, "(0, 0, ζ)": {"ζ = 0": [0, 0, 0, 43, 68, 78, 87, 87, 103, 111, 141, 156, 175, 187, 222, 230, 232, 234, 260, 265, 281, 289, 301, 303, 316, 317, 345, 345, 350, 363, 502, 513, 515, 517, 518, 519, 529, 534, 538, 561, 571, 574, 579, 585, 588, 588, 615, 635, 635, 652, 652, 654, 700, 717], "ζ = 1/4*": [29, 35, 51, 61, 64, 78, 81, 84, 105, 110, 140, 156, 174, 189, 224, 227, 229, 232, 261, 267, 281, 292, 302, 305, 314, 315, 345, 346, 350, 361, 501, 513, 513, 516, 519, 522, 527, 533, 537, 562, 572, 578, 579, 581, 584, 599, 610, 628, 633, 642, 661, 668, 700, 715], "ζ = 1/2": [51, 51, 52, 58, 74, 74, 89, 93, 100, 111, 139, 153, 172, 192, 224, 225, 227, 231, 262, 269, 280, 294, 304, 306, 311, 314, 346, 347, 350, 359, 500, 513, 515, 519, 519, 521, 525, 534, 537, 564, 575, 579, 579, 581, 583, 606, 606, 626, 626, 634, 671, 676, 700, 710]}}, "density_of_states": {"bin_width_cm-1": 40, "percent_of_modes": [1, 9, 9, 4, 4, 7, 6, 8, 8, 0, 0, 0, 7, 9, 13, 6, 6, 4]}, "mean_frequency_cm-1": 372, "mean_frequency_by_element_cm-1": {"Ba": 92, "Ni": 349, "Ir": 192, "O": 452}, "debye_temperature_of_the_mean_frequency_K": 713, "widest_gap_cm-1": 137, "branch_groups": [{"branches": 14, "range_cm-1": [0, 192], "kinetic_energy_percent": {"Ba": 42, "Ir": 30, "O": 20}}, {"branches": 4, "range_cm-1": [202, 237], "kinetic_energy_percent": {"O": 82}}, {"branches": 8, "range_cm-1": [253, 332], "kinetic_energy_percent": {"O": 73, "Ni": 19}}, {"branches": 4, "range_cm-1": [340, 363], "kinetic_energy_percent": {"O": 64, "Ni": 27}}, {"branches": 22, "range_cm-1": [500, 676], "kinetic_energy_percent": {"O": 89}}, {"branches": 2, "range_cm-1": [692, 717], "kinetic_energy_percent": {"O": 99}}], "zero_point_energy_meV_per_atom": 69.2, "vibrational_free_energy_meV_per_atom": {"50 K": 69, "100 K": 67, "200 K": 57, "298 K": 40, "600 K": -48, "1000 K": -219}, "vibrational_entropy_J_per_K_mol_atoms": {"50 K": 2.1, "100 K": 5.9, "200 K": 13.4, "298 K": 20.1, "600 K": 34.8, "1000 K": 46.9}, "isochoric_heat_capacity_J_per_K_mol_atoms": {"50 K": 3.7, "100 K": 7.7, "200 K": 14.4, "298 K": 18.6, "600 K": 23.0, "1000 K": 24.2}, "isochoric_specific_heat_at_298_K_J_per_g_K": 0.345, "mean_on_site_force_constant_N_per_m": {"Ba": 82, "Ni": 516, "Ir": 700, "O": 223}, "rms_displacement_along_one_axis_at_298_K_Å": {"Ba": 0.097, "Ni": 0.073, "Ir": 0.071, "O": 0.097}, "rms_displacement_along_one_axis_at_0_K_Å": {"Ba": 0.039, "Ni": 0.035, "Ir": 0.028, "O": 0.057}, "rms_displacement_by_axis_at_298_K_Å": {"Ba": {"c": 0.078, "perpendicular to c": 0.105}, "Ni": {"c": 0.083, "perpendicular to c": 0.068}, "Ir": {"c": 0.082, "perpendicular to c": 0.066}, "O": {"c": 0.104, "perpendicular to c": 0.093}}}, "ground_state": {"method": "r²SCAN+U", "program": "dft", "energy_above_hull_meV_per_atom": 64, "magnetic_order": "antiferromagnetic"}, "notes_on_the_results": {"notes": ["At Γ the optical modes are at 43, 68, 78, 87, 87, 103, 111, 117, 141, 175, 186, 222, 230, 232, 234, 260, 265, 269, 289, 301, 303, 316, 317, 345, 345, 350, 363, 502, 513, 515, 517, 518, 519, 529, 534, 538, 561, 571, 574, 579, 585, 588, 588, 614, 615, 635, 635, 652, 654, 700 and 717 cm⁻¹. That is without the field of a longitudinal wave, which raises no mode above the highest.", "On the zone's boundary, where a wave doubles the cell, the lowest mode at each point is 43 cm⁻¹ at q = (1/2, 0, 0), 48 cm⁻¹ at q = (1/4, 0, 1/4), 51 cm⁻¹ at q = (0, 0, 1/2), 56 cm⁻¹ at q = (1/4, 1/4, 1/4) and 75 cm⁻¹ at q = (1/2, −1/4, 1/4). The softest has 37% of its kinetic energy on Ba, 30% on Ir and 24% on O, and moves the atoms mostly perpendicular to c. O moves furthest.", "The forces are those of its calculated antiferromagnetic order at 0 K.", "The remaining notes are on the crystal's structure and ground state.", "In its magnetic order, a distortion shifts atoms by up to 0.01 Å, which is averaged out in the structure that is given.", "The crystal has moments on Ir, which has no U, and in our tests on such compounds the gap in r²SCAN+U was typically a third of HSE06's."]}, "run_times": {"this_property": ["r²SCAN+U single point, 247 runs (spin-polarised): from 79 s (36 atoms, 128 k-points) to 5.9 min (72 atoms, 64 k-points) on 16 vCPUs, summing to 14 h.", "PBEsol+U single point, 6 runs (36 atoms, 18 k-points, spin-polarised): 26 to 46 s each on 4 vCPUs (AMD EPYC), summing to 3.5 min.", "PBEsol+U single point, 2 runs (36 atoms, spin-polarised): 46 s (72 k-points) and 65 s (96 k-points) on 16 vCPUs (AMD EPYC).", "PBEsol+U search for the lowest filling of the orbitals (36 atoms, 9 k-points, spin-polarised, light settings): 1.9 min on 4 vCPUs (AMD EPYC).", "PBEsol+U relaxation (36 atoms, 45 k-points, spin-polarised, 5 steps): 37 s on 16 vCPUs (AMD EPYC).", "PBEsol+U single point with band energies, 2 runs (36 atoms, 72 k-points, spin-polarised): 64 s (bands at 17 k-points) and 3.0 min (bands at 107 k-points) on 16 vCPUs (AMD EPYC).", "PBEsol+U DFPT permittivity and Born charges with their ground state (36 atoms, 72 k-points, further k-points of its own for the field's response, spin-polarised): 10 min on 16 vCPUs (AMD EPYC).", "phonopy, phonon spectrum and thermal properties from given force constants (18 atoms): 5 s on 4 vCPUs (AMD EPYC).", "phonopy, phonon density of states from given force constants (18 atoms): 3 s on 4 vCPUs (AMD EPYC).", "phonopy, phonon dispersion from given force constants (18 atoms): 1 s on 4 vCPUs (AMD EPYC).", "Together these used 222 vCPU-hours."]}}